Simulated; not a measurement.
{"fragment": "CH3CCH", "formula": "C3H4", "face": "tetragonal MoSi₂(112)", "about": "Part of a network of reactions for the thermal atomic layer deposition of MoSi2 on itself. The slab was cut from the crystal at rev-vdW-DF2's lattice (a = 3.215, c = 7.867 Å), and is 8.3 Å thick, with its lowest 57% of atoms held and Si outermost. In rev-vdW-DF2 it had the lowest surface energy of 19 endings of 9 low-index faces that aren't polar, each in its smallest cell, at chemical potentials midway between those of the film's equilibria with its two neighbouring solids. In rev-vdW-DF2's tests of this slab with Cl, CO and an adatom, a finer k-mesh than the energies' moved an energy of adsorption by up to 0.02 eV (1.8%), a wider cell (where the site was the same) by 0.03 eV (2.3%), and more held layers by 0.09 eV (7.4%), where the percentages are of those energies' mean size. Its outer atoms shift off their symmetric places, in patterns that lie within 0.02 eV a cell of one another. The film is taken to be this form of the crystal, though it may grow in another, or be amorphous.", "method": "Plane-wave PAW DFT. rev-vdW-DF2 made the structures and vibrations, from starts that learned potentials proposed, and r²SCAN+rVV10, optB88-vdW and RPBE are single points on those structures. optB88-vdW is close kin to rev-vdW-DF2, so their agreement shows little, and RPBE has no dispersion, so it binds large fragments too weakly. A star marks what is adsorbed. Each fragment is alone in its cell on a clean face, where a film that grows is crowded and rough. Energies are electronic, with no zero-point energy unless they say so. The slab is Mo24Si60, with its lowest 48 atoms held, in a cell of 1.24 nm² by 25 Å, with a dipole correction. Its k-mesh is 2×2 shifted for structures and 3×3 for energies, which are extrapolated from a Gaussian smearing of 0.2 eV. Each energy had a search for lower electronic states. rev-vdW-DF2's also tested for a magnet, and the other methods have spin only where it found one. Free molecules and solids were relaxed in rev-vdW-DF2 too, in cells and meshes of their own, and each method has one cutoff for them and the slab. Atoms count as bonded within 1.22 times the sum of their covalent radii plus 0.1 Å, and hollows of different stacking aren't told apart. Wavenumbers are with the slab held still, so by the reduced mass the stretch of a bond to one of its atoms is too low, by up to about half where that atom is much the lighter.", "search": "The learned potential PET-MAD relaxed 112 starts, which were made by docking it at random sites. It then tried 64 changes to the lowest. Another learned potential relaxed 144 more starts. DFT relaxed 4 of the proposed structures.", "known_errors": ["Against 9 binding energies of H, O and small molecules on Ru, Rh and Ir, derived from measurements, the mean absolute error was 0.33 eV (29% of the mean size) in rev-vdW-DF2, 0.49 (43%) in r²SCAN+rVV10, 0.33 (29%) in optB88-vdW and 0.29 (25%) in RPBE. In rev-vdW-DF2, all of them were too strong. RPBE's error is mostly that of NH₃ and two alkanes, which it binds too weakly or not at all. In rev-vdW-DF2, 7 differences between them of over 0.2 eV (0.61 on average) were 25% off, and 100% had the right sign. So rev-vdW-DF2 missed our pass mark (0.2 eV and 25%, with differences under 50% off and 85% right in sign). Trends between faces are barely tested. No measured case had a halogen, a precursor or a large ligand, or was on Mo or a compound.", "A random 75 early fragments were searched again, about three times as hard and from another seed. In rev-vdW-DF2 that found a state over 0.1 eV lower (3% of a mean formation energy) in 6 of them, by at most 0.8 eV. The larger ones among them had had about 50 to 65 starts on PET-MAD, where later ones have 112."], "adsorption_energy_eV": {"reaction": "CH3CCH(g) → CH3CCH*", "rev-vdW-DF2": -2.16, "r²SCAN+rVV10": -2.33, "optB88-vdW": -2.12, "RPBE": -1.28, "range": "1.05 eV, 53% of their mean size (0.21 eV without RPBE)", "signs": "agree"}, "formation_energy_eV": {"reaction": "3 CH4(g) → CH3CCH* + 4 H2(g)", "rev-vdW-DF2": 2.67, "r²SCAN+rVV10": 2.98, "optB88-vdW": 2.65, "RPBE": 3.69, "range": "1.04 eV, 35% of their mean size (0.33 eV without RPBE)", "signs": "agree"}, "desorption": {"about": "Whole, by detailed balance with an ideal gas, assuming that every collision sticks with no barrier, on 15 sites a nm². It may react sooner. The adsorbate's atoms vibrate harmonically on a rigid slab, with imaginary modes and those under 50 cm⁻¹ raised to that, which understates the entropy of what is loosely bound.", "°C": [200, 300, 400], "rev-vdW-DF2_zero_point_change_on_adsorbing_eV": 0.09, "free_energy_of_adsorption_at_10_Pa_eV": {"rev-vdW-DF2": [-0.78, -0.5, -0.22], "r²SCAN+rVV10": [-0.95, -0.67, -0.39], "optB88-vdW": [-0.74, -0.46, -0.18], "RPBE": [0.11, 0.38, 0.66]}, "log10_rate_constant_per_s": {"rev-vdW-DF2": [-4.2, -0.3, 2.4], "r²SCAN+rVV10": [-6.0, -1.8, 1.1], "optB88-vdW": [-3.8, 0.0, 2.6], "RPBE": [5.2, 7.4, 9.0], "range": [11.2, 9.2, 7.9], "range_without_RPBE": [2.2, 1.8, 1.5]}}, "in_rev-vdW-DF2": {"bonded": "C to 1 Mo and 1 Si (×2)", "bonds_to_the_slab_Å": {"C1–Si(s)": [1.85], "C1–Mo(s)": [2.41], "C3–Si(s)": [1.88], "C3–Mo(s)": [2.5]}, "own_bonds_Å": {"C1–H2": 1.1, "C1–C3": 1.39, "C3–C4": 1.51, "C4–H5": 1.1, "C4–H6": 1.1, "C4–H7": 1.1}, "bader_charge_e": -1.53, "bader_charges_e": {"C1": -0.87, "H2": 0.04, "C3": -0.76, "C4": 0.03, "H5": 0.01, "H6": 0.02, "H7": 0.01}, "work_function_eV": {"clean": 4.58, "with_it": 4.27}, "d_band_centre_of_the_bonded_atoms_when_clean_eV": -0.28, "largest_move_of_a_slab_atom_Å": 0.74, "wavenumbers_cm-1": "126 194 201 279 328 419 442 676 823 945 990 1045 1193 1347 1373 1415 1425 2909 2954 2971 2981", "poses_and_their_eV_above_it_on_the_structures_mesh": [["C to 1 Mo and 1 Si (×2)", 0.0], ["C to 1 Mo and 1 Si (×2)", 0.02], ["C to 1 Si (×2)", 0.27]], "structure_Å": "C1 0.00 0.00 0.84; H2 -0.32 -0.86 1.45; C3 -0.47 1.26 1.19; C4 -1.35 1.46 2.39; H5 -2.02 2.33 2.29; H6 -0.72 1.63 3.28; H7 -1.98 0.57 2.58; Mo(s) -1.34 0.62 -1.06; Si(s) 1.30 -0.34 -0.42; Si(s) 0.04 2.71 0.11"}, "run_times": ["a search for a fragment's poses with the learned potential PET-MAD (91 atoms): 525 s on 16 vCPUs (AMD EPYC).", "relaxations with a learned potential, and not DFT (91 atoms): 11 s on one shared H100.", "rev-vdW-DF2 relaxation of a slab, 5 runs (84 to 91 atoms): 23 to 109 s each on 16 vCPUs (AMD EPYC).", "rev-vdW-DF2 single point on a slab, with a search for lower electronic states, 3 runs (84 to 91 atoms): 16 to 186 s each on 16 vCPUs (AMD EPYC).", "r²SCAN+rVV10 single point on a slab, with a search for lower electronic states, 2 runs (84 to 91 atoms): 87 to 92 s each on 16 vCPUs (AMD EPYC).", "optB88-vdW single point on a slab, with a search for lower electronic states, 2 runs (84 to 91 atoms): 29 to 35 s each on 16 vCPUs (AMD EPYC).", "RPBE single point on a slab, with a search for lower electronic states, 2 runs (84 to 91 atoms): 41 to 58 s each on 16 vCPUs (AMD EPYC).", "rev-vdW-DF2 force constants of an adsorbate by finite differences in the DFT code, 2 runs (91 atoms): 243 to 266 s each on 16 vCPUs (AMD EPYC)."]}